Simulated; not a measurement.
{"formula": "MnTiVSe2S2", "space_group": "Cm", "property": "magnetic ground state among collinear orders", "method": {"name": "r²SCAN", "program": "dft", "known_error": "On insulators without a U in our tests, it told rightly whether a magnet has a net moment or is an antiferromagnet in 124 of 135, missed measured ordered moments by 0.4 μB on average, and gave an order to 9 of 22 that really have none. Its competing phases and elements may have used one too. Put on one zero, their energies agreed within 0.13 meV per atom in nine of ten, but about one magnetic run in fifty ended in another state."}, "notes": ["The moments are spins alone, and a site's is that within a sphere whose radius is about 0.4 of its atom's shortest bond."], "caution": "Some of these results are doubtful; see the notes after them.", "structure": {"cell": {"a": 13.544, "b": 3.576, "c": 6.207, "beta": 116.62}, "sites": [["Mn", "2a", 0, 0, 0], ["Ti", "2a", 0.2604, 0, 0.2179], ["V", "2a", 0.748, 0, 0.7925], ["Se", "2a", 0.3682, 0, 0.7051], ["Se", "2a", 0.6399, 0, 0.3158], ["S", "2a", 0.1303, 0, 0.8142], ["S", "2a", 0.8782, 0, 0.2145]], "relaxed_in": "r²SCAN", "starting_structure": "a calculated one from the Open Quantum Materials Database"}, "values": {"magnetic_order": "antiferromagnetic", "kind_of_order_is_decided_in_this_method": true, "net_moment_μB_per_formula_unit": 0.0, "site_moments_μB": {"Mn": [4.15, -4.15], "V": [1.96, -1.96]}, "list_of_orders": [{"order": "the ground state's order (spins opposed in all of the Mn–V pairs at 3.16 Å, all of the Mn–Mn pairs at 3.63 Å, none of the Mn–V pairs at 4.82 Å, half at 4.84 Å and none of the Mn–Mn pairs at 6.20 Å)", "energy_meV_per_magnetic_atom": -71}, {"order": "spins opposed in all of the Mn–V pairs at 3.16 Å, all of the Mn–Mn pairs at 3.63 Å, none of the Mn–V pairs at 4.82 Å, half at 4.84 Å and all of the Mn–Mn pairs at 6.20 Å", "energy_meV_per_magnetic_atom": -69}, {"order": "spins opposed in all of the Mn–V pairs at 3.16 Å, all of the Mn–Ti pairs at 3.18 Å, none of the Mn–Mn pairs at 3.63 Å, all of the Mn–V pairs at 4.82 Å, none at 4.84 Å and all of the Mn–Mn pairs at 6.20 Å (0.3 μB on Ti)", "energy_meV_per_magnetic_atom": -64}, {"order": "Mn opposed to Ti and V (spins opposed in all of the Mn–V pairs at 3.16 Å, all of the Mn–Ti pairs at 3.18 Å, none of the Mn–Mn pairs at 3.63 Å, all of the Mn–V pairs at 4.82 Å, all at 4.84 Å and none of the Mn–Mn pairs at 6.20 Å) (0.3 μB on Ti)", "energy_meV_per_magnetic_atom": -62}, {"order": "parallel spins (0.6 μB on Ti)", "energy_meV_per_magnetic_atom": 0}]}, "ground_state": {"method": "r²SCAN", "program": "dft", "energy_above_hull_meV_per_atom": 0}, "notes_on_the_results": {"notes": ["By their coarse meshes of k-points, the list's energies can be several meV off.", "Spins are opposed in all of the Mn–V pairs at 3.06 Å and in all of the Mn–Mn pairs at 3.58 Å.", "This is the lowest state found from 24 collinear starts. The list's distances and energies, per Mn or V atom, are from rougher runs with fewer k-points, on the structure relaxed from parallel spins. With the two compared states relaxed and with the full k-points, this state lies 88 meV per Mn or V atom below parallel spins. The list leaves out further states, from −45 up. In the list, the states at −62 and 0 are metals.", "In its magnetic order, a distortion shifts atoms by up to 0.01 Å, which is averaged out in the structure that is given.", "Without a U, the gap in r²SCAN of a compound with moments on an open d shell can be several times too narrow."]}}